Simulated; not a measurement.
{"formula": "CrPaOsO6", "space_group": "P-31c", "property": "magnetic ordering temperature, exchange couplings and magnons", "method": {"name": "r²SCAN linear response, with a classical Monte Carlo", "program": "The DFT code and UppASD 6.0.2"}, "notes": ["These values belong to the calculated collinear order, which may well not be the real one, and another order would have others.", "The spins are turned slightly, with all the electrons free to relax, and the energy is mapped on E = −Σ J e·e over pairs of unit vectors, so a positive J favours parallel spins.", "In a ferrimagnet the Curie–Weiss temperature describes only the susceptibility far above the transition, and says little about the transition itself.", "The response leaves out the U with which the crystal was relaxed.", "The Curie–Weiss temperature is much rougher than an ordering temperature, and can have the wrong sign where couplings compete.", "A coupling's neighbours are the number of such pairs that an atom of its first site has, on average.", "The values leave out spin–orbit coupling.", "The remaining notes are on the crystal's structure and ground state.", "Few compounds of Pa have been made, so a missing competing phase is likelier than usual.", "The ground state's two gaps alone don't show whether spin–orbit coupling has inverted the bands.", "The magnetic orders were compared without spin–orbit coupling, which is strong on Os, and can change which is lowest.", "r²SCAN+U can choose the wrong magnetic order, or give one to a crystal that really has none."], "caution": "Some of these results are doubtful; see the notes after them.", "structure": {"cell": {"a": 5.276, "c": 8.639}, "sites": [["Cr", "2c", "1/3", "2/3", 0.25], ["Pa", "2d", "2/3", "1/3", 0.25], ["Os", "2b", 0, 0, 0], ["O", "12i", 0.0267, 0.3361, 0.1249]], "relaxed_in": "r²SCAN+U (U = 1 eV on Cr)", "starting_structure": "a calculated one from the Alexandria database"}, "values": {"curie_temperature_K": 216, "mean_field_temperature_K": 289, "curie_weiss_temperature_K": -242, "model_keeps_the_order": true, "magnon_bandwidth_meV": 90, "spin_wave_stiffness_meV_Å2": 788, "exchange_stiffness_pJ_per_m": 3.0, "mean_spins_with_what_they_induce_μB": {"Cr": 2.88, "Os": 1.88}, "chief_couplings": [{"pair": "Cr–Os", "distance_Å": 3.73, "neighbours": 4, "spins": "opposed", "J_meV": -14.4}, {"pair": "Cr–Os", "distance_Å": 3.73, "neighbours": 2, "spins": "opposed", "J_meV": -6.9}, {"pair": "Os–Os", "distance_Å": 4.32, "neighbours": 2, "spins": "parallel", "J_meV": -0.9}, {"pair": "Os–Os", "distance_Å": 6.82, "neighbours": 4, "spins": "parallel", "J_meV": 0.9}, {"pair": "Os–Os", "distance_Å": 6.82, "neighbours": 8, "spins": "parallel", "J_meV": 0.3}, {"pair": "Cr–Cr", "distance_Å": 5.28, "neighbours": 12, "spins": "parallel", "J_meV": {"from": -0.9, "to": -0.1}}, {"pair": "Cr–Cr", "distance_Å": 7.47, "neighbours": 6, "spins": "parallel", "J_meV": {"from": 0.7, "to": 1.2}}]}, "ground_state": {"method": "r²SCAN+U", "program": "dft", "energy_above_hull_meV_per_atom": 212, "magnetic_order": "ferrimagnetic", "kind_of_order_is_decided_in_this_method": false}, "notes_on_the_results": {"notes": ["In this calculation it is an insulator, with a gap of 0.13 eV. That is judged on a k-mesh, between whose points so narrow a gap may close.", "All of one atom's couplings add up to: Cr +71.8, Os +77.7 meV. In such a sum each counts as positive where it favours this order. The model fades them out between 7 and 14 Å, and each sum is of the faded ones, though the chief couplings are given whole. Pairs that the crystal's symmetry relates have different couplings in this order, which no Heisenberg model on a rigid lattice would give. One cause may be that the order strains the cell, so that the pairs' lengths differ from those listed by up to 0.05 Å. The couplings are therefore averaged for all but the magnons, and then add up to: Cr +71.8, Os +77.7 meV. In the model, parallel spins lie 71 meV per spin above this order, with the structure held.", "In the model this order is stable against every small turn, so no spiral, canting or other order lies lower.", "The magnons are from linear spin-wave theory without anisotropy. Their stiffness is the geometric mean of three principal values that run from 590 to 950 meV Å².", "The response is on a k-mesh of 180 points, with a smearing of 0.05 eV. The DFT code warned that this smearing is too wide for a gap on that mesh, so the couplings may be far from those at 0 K.", "Moments on 4d and 5d elements, here Os, often shrink when they're turned far, which this model leaves out.", "With the same couplings, quantum spins that all had one S would have mean-field and Curie–Weiss temperatures (S + 1)/S times as large as these classical ones. But the model's moments differ in size, and if the real spins do too, no such factor holds.", "For Cr, Mn, Fe and Ni, r²SCAN's couplings are usually too strong (judging by Alaei et al., arXiv:2504.15764). Classical spins order too low, which partly hides that in the temperature.", "The remaining notes are on the crystal's structure and ground state.", "The magnetic order is undecided, since the states that were compared may fill their orbitals differently.", "In its magnetic order, a distortion strains the crystal by up to 0.8% and shifts atoms by up to 0.03 Å, which is averaged out in the structure that is given.", "The crystal has moments on Os, which has no U, and in our tests on such compounds so narrow a gap in r²SCAN+U was typically a seventh of HSE06's."]}, "run_times": {"this_property": ["r²SCAN single point (18 atoms, 75 k-points, spin-polarised, light settings): 10 s on 16 vCPUs (Intel Xeon).", "r²SCAN single point with exchange couplings (18 atoms, 180 k-points, spin-polarised): 21 min on 16 vCPUs (Intel Xeon).", "UppASD, classical Heisenberg Monte Carlo temperature scan with the model's ground state and spin waves (4 spins and 468 couplings per cell, supercells of some thousands of spins): 2.5 min on 2 vCPUs (AMD EPYC).", "Together these used 5.7 vCPU-hours."]}}